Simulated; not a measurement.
{"formula": "Ni3Rh2Ga8", "space_group": "Cmmm", "property": "electric field gradients and quadrupole couplings", "method": {"name": "r²SCAN", "program": "our DFT code", "known_error": "In our tests on 74 crystals, 83 quadrupole couplings of various elements lay typically 10% from the measured ones, and within 25% four times in five, though small ones can be far off."}, "notes": ["The gradients are for atoms at rest. Vzz is the tensor's principal value of largest size. A coupling is the size of eQVzz/h, for the isotope's tabulated quadrupole moment Q (Stone, IAEA, INDC(NDS)-0833, 2021). A site's number counts its element's sites in the structure's order."], "caution": "Some of these results are doubtful; see the notes after them.", "values": {"sites": {"Ni1": {"Vzz_1e21_V_per_m2": 1.14, "asymmetry": 0.65, "isotope": "61Ni", "quadrupole_coupling_size_MHz": 4.47, "highest_NQR_line_MHz": 2.39}, "Ni2": {"Vzz_1e21_V_per_m2": null}, "Rh": {"Vzz_1e21_V_per_m2": -1.1, "asymmetry": 0.67}, "Ga1": {"Vzz_1e21_V_per_m2": 5.76, "asymmetry": 0.94, "Vzz_axis": "along a", "isotope": "69Ga", "quadrupole_coupling_size_MHz": 23.8, "highest_NQR_line_MHz": 13.5}, "Ga2": {"Vzz_1e21_V_per_m2": 1.4, "asymmetry": 0.82, "Vzz_axis": "along c", "isotope": "69Ga", "quadrupole_coupling_size_MHz": 5.81, "highest_NQR_line_MHz": 3.21}, "Ga3": {"Vzz_1e21_V_per_m2": -5.13, "asymmetry": 0.34, "Vzz_axis": "along its bonds to Ni and Rh", "isotope": "69Ga", "quadrupole_coupling_size_MHz": 21.2, "highest_NQR_line_MHz": 10.8}}}, "structure": {"cell": {"a": 8.063, "b": 11.625, "c": 4.079}, "sites": [["Ni", "2a", 0, 0, 0], ["Ni", "4h", 0.242, 0, 0.5], ["Rh", "4i", 0, 0.2433, 0], ["Ga", "4j", 0, 0.1273, 0.5], ["Ga", "4j", 0, 0.3819, 0.5], ["Ga", "8p", 0.2372, 0.3791, 0]], "relaxed_in": "r²SCAN", "starting_structure": "a calculated one from the Alexandria database"}, "ground_state": {"method": "r²SCAN", "program": "our DFT code", "energy_above_hull_meV_per_atom": 79, "magnetic_order": "none"}, "notes_on_the_results": {"notes": ["In 10²¹ V/m², Vzz comes out as −0.33 (asymmetry 0.69) at Ni2. That isn't given as a value, since it changes much with the k-points.", "By Löwdin's projections, Ga1's p orbital along the axis of Vzz holds 0.66 electrons, and the two across it 0.77 each on average; Ga2's p orbital along the axis of Vzz holds 0.67 electrons, and the two across it 0.72 each on average; Ga3's p orbital along the axis of Vzz holds 0.78 electrons, and the two across it 0.68 each on average. These counts move charge from anions to cations, so they compare only between sites with like neighbours, and to about 0.03 electron. In our tests an imbalance of under 0.2 electron followed the gradient poorly.", "The gradient at Ni1 is less sure than the known error says. In our repeats of gradients over 0.3 × 10²¹ V/m² that passed our other checks, our DFT code's and VASP's sizes differed by over a quarter at 17 of 48 sites of Ni and 12 of 44 of Ir, against 4% of all others.", "At Ni1 and Rh, a coarser mesh of k-points may change the gradient by up to a quarter, or by 0.04 × 10²¹ V/m² where it is small.", "Where the asymmetry is near 1, Vzz's sign and axis say little."]}, "run_times": {"this_property": ["Our DFT code, r²SCAN single point with electric field gradients, 2 runs (13 atoms): 10 s (432 k-points) and 18 s (960 k-points) on 16 vCPUs (Intel Xeon).", "Our DFT code, r²SCAN single point (13 atoms, 432 k-points): 14 s on 16 vCPUs (Intel Xeon).", "Together these used 11 vCPU-minutes."]}}